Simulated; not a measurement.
{"fragment": "CH3NCHC(CH2)OH", "formula": "C4H7NO", "face": "δ-Ni₂Si(100)", "about": "Part of a network of reactions for the thermal atomic layer deposition of Ni2Si on itself. The slab was cut from the crystal at rev-vdW-DF2's lattice (a = 5.016, b = 3.715, c = 7.040 Å), and is 6.9 Å thick, with its lowest 44% of atoms held and Ni outermost. In rev-vdW-DF2 it had the lowest surface energy, by only 1 to 3%, of 57 endings of 9 low-index faces that aren't polar, each in its smallest cell, at chemical potentials midway between those of the film's equilibria with its two neighbouring solids. In rev-vdW-DF2's tests of this slab with Cl, CO and an adatom, a finer k-mesh than the energies' moved an energy of adsorption by up to 0.007 eV (0.5%), a wider cell (where the site was the same) by 0.009 eV (0.7%), and more held layers by 0.07 eV (5.0%), where the percentages are of those energies' mean size. The film is taken to be this form of the crystal, though it may grow in another, or be amorphous.", "method": "Plane-wave PAW DFT. rev-vdW-DF2 made the structures and vibrations, from starts that learned potentials proposed, and r²SCAN+rVV10, optB88-vdW and RPBE are single points on those structures. optB88-vdW is close kin to rev-vdW-DF2, so their agreement shows little, and RPBE has no dispersion, so it binds large fragments too weakly. A star marks what is adsorbed. Each fragment is alone in its cell on a clean face, where a film that grows is crowded and rough. Energies are electronic, with no zero-point energy unless they say so. The slab is Ni48Si24, with its lowest 32 atoms held, in a cell of 1.05 nm² by 25 Å, with a dipole correction. Its k-mesh is 2×2 shifted for structures and 3×3 for energies, which are extrapolated from a Gaussian smearing of 0.2 eV. Each energy had a search for lower electronic states. rev-vdW-DF2's also tested for a magnet, and the other methods have spin only where it found one. Free molecules and solids were relaxed in rev-vdW-DF2 too, in cells and meshes of their own, and each method has one cutoff for them and the slab. Atoms count as bonded within 1.22 times the sum of their covalent radii plus 0.1 Å, and hollows of different stacking aren't told apart. Wavenumbers are with the slab held still, so by the reduced mass the stretch of a bond to one of its atoms is too low, by up to about half where that atom is much the lighter.", "search": "The learned potential PET-MAD relaxed 112 starts, which were made by docking it at random sites. It then tried 96 changes to the lowest. Another learned potential relaxed 144 more starts. DFT relaxed 5 of the proposed structures.", "known_errors": ["Against 9 binding energies of H, O and small molecules on Ru, Rh and Ir, derived from measurements, the mean absolute error was 0.33 eV (29% of the mean size) in rev-vdW-DF2, 0.49 (43%) in r²SCAN+rVV10, 0.33 (29%) in optB88-vdW and 0.29 (25%) in RPBE. In rev-vdW-DF2, all of them were too strong. RPBE's error is mostly that of NH₃ and two alkanes, which it binds too weakly or not at all. In rev-vdW-DF2, 7 differences between them of over 0.2 eV (0.61 on average) were 25% off, and 100% had the right sign. So rev-vdW-DF2 missed our pass mark (0.2 eV and 25%, with differences under 50% off and 85% right in sign). Trends between faces are barely tested. No measured case had a halogen, a precursor or a large ligand, or was on Mo or a compound.", "A random 75 early fragments were searched again, about three times as hard and from another seed. In rev-vdW-DF2 that found a state over 0.1 eV lower (3% of a mean formation energy) in 6 of them, by at most 0.8 eV. The larger ones among them had had about 50 to 65 starts on PET-MAD, where later ones have 112."], "first_starts_that_became_something_else_on_PET-MAD": {"cyclo[C(OH)CH2N(CH3)CH]*": 1}, "adsorption_energy_eV": {"reaction": "CH3NCHC(CH2)OH(g) → CH3NCHC(CH2)OH*", "rev-vdW-DF2": -2.06, "r²SCAN+rVV10": -2.39, "optB88-vdW": -2.03, "RPBE": -0.78, "range": "1.61 eV, 89% of their mean size (0.36 eV without RPBE)", "signs": "agree"}, "formation_energy_eV": {"reaction": "4 CH4(g) + H2O(g) + NH3(g) → CH3NCHC(CH2)OH* + 7 H2(g)", "rev-vdW-DF2": 3.76, "r²SCAN+rVV10": 4.18, "optB88-vdW": 3.71, "RPBE": 5.69, "range": "1.98 eV, 46% of their mean size (0.47 eV without RPBE)", "signs": "agree"}, "desorption": {"about": "Whole, by detailed balance with an ideal gas, assuming that every collision sticks with no barrier, on 15 sites a nm². It may react sooner. The adsorbate's atoms vibrate harmonically on a rigid slab, with imaginary modes and those under 50 cm⁻¹ raised to that, which understates the entropy of what is loosely bound.", "°C": [200, 300, 400], "rev-vdW-DF2_zero_point_change_on_adsorbing_eV": 0.02, "free_energy_of_adsorption_at_10_Pa_eV": {"rev-vdW-DF2": [-0.66, -0.38, -0.1], "r²SCAN+rVV10": [-0.99, -0.7, -0.42], "optB88-vdW": [-0.63, -0.35, -0.07], "RPBE": [0.62, 0.91, 1.19]}, "log10_rate_constant_per_s": {"rev-vdW-DF2": [-3.1, 0.6, 3.2], "r²SCAN+rVV10": [-6.6, -2.3, 0.7], "optB88-vdW": [-2.8, 0.8, 3.4], "RPBE": [10.6, 11.9, 12.8], "range": [17.2, 14.2, 12.1], "range_without_RPBE": [3.8, 3.1, 2.7]}}, "in_rev-vdW-DF2": {"bonded": "C to 1 Ni (×2); N to 1 Ni", "bonds_to_the_slab_Å": {"C1–Ni(s)": [2.04], "C7–Ni(s)": [2.1], "N9–Ni(s)": [1.97]}, "own_bonds_Å": {"C1–C4": 1.4, "C4–O5": 1.34, "C4–C7": 1.47, "C7–N9": 1.35, "N9–C10": 1.46}, "bader_charge_e": -0.25, "bader_charges_e": {"C1": -0.12, "C4": 0.54, "O5": -1.1, "C7": 0.39, "N9": -1.05, "C10": 0.34}, "work_function_eV": {"clean": 4.95, "with_it": 4.4}, "d_band_centre_of_the_bonded_atoms_when_clean_eV": -1.34, "largest_move_of_a_slab_atom_Å": 0.33, "wavenumbers_cm-1": "66 68 78 150 181 207 226 277 349 376 413 429 576 603 671 724 831 861 902 955 989 1078 1100 1192 1261 1331 1358 1392 1414 1422 1426 1517 2879 2950 2972 2974 3036 3123 3298", "poses_and_their_eV_above_it_on_the_structures_mesh": [["C to 1 Ni (×2); N to 1 Ni", 0.0], ["C to 1 Ni (×2); N to 1 Ni", 0.06], ["C to 1 Ni (×2); N to 1 Ni", 0.08], ["C to 1 Ni (×3); N to 2 Ni", 0.09]], "structure_Å": "C1 0.00 0.00 2.13; H2 -0.84 -0.67 2.34; H3 -0.07 1.01 2.55; C4 1.28 -0.57 2.08; O5 2.36 0.19 2.32; H6 3.14 -0.43 2.27; C7 1.55 -2.00 1.93; H8 0.71 -2.69 2.07; N9 2.84 -2.40 2.06; C10 3.08 -3.73 2.59; H11 4.06 -4.09 2.26; H12 3.08 -3.68 3.69; H13 2.31 -4.47 2.27; Ni(s) 0.07 0.06 0.09; Ni(s) 2.56 -2.33 0.12"}, "run_times": ["a search for a fragment's poses with the learned potential PET-MAD (85 atoms): 608 s on 16 vCPUs (Intel Xeon).", "relaxations with a learned potential, and not DFT (85 atoms): 39 s on one shared H100.", "rev-vdW-DF2 relaxation of a slab, 6 runs (72 to 85 atoms): 23 to 689 s each on 16 vCPUs (AMD EPYC, Intel Xeon).", "rev-vdW-DF2 single point on a slab, with a search for lower electronic states, 3 runs (72 to 85 atoms): 17 to 300 s each on 16 vCPUs (AMD EPYC).", "r²SCAN+rVV10 single point on a slab, with a search for lower electronic states, 2 runs (72 to 85 atoms): 100 to 143 s each on 16 vCPUs (AMD EPYC).", "optB88-vdW single point on a slab, with a search for lower electronic states, 2 runs (72 to 85 atoms): 37 to 68 s each on 16 vCPUs (AMD EPYC, Intel Xeon).", "RPBE single point on a slab, with a search for lower electronic states, 2 runs (72 to 85 atoms): 30 to 41 s each on 16 vCPUs (AMD EPYC).", "rev-vdW-DF2 force constants of an adsorbate by finite differences in the DFT code, 3 runs (85 atoms): 371 to 884 s each on 16 vCPUs (AMD EPYC, Intel Xeon)."]}